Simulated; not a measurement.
{"material": "amorphous Si₈₅B₁₅ oxynitride with 85% N", "nominal_atomic_percent": {"B": 6.38, "N": 48.84, "O": 8.62, "Si": 36.16}, "how_its_cells_were_made": "The learned potential PET-MAD-S 1.6 cooled 6 melts of about 100 atoms (starting temperature 4000 to 4300 K) at 110 to 120 K/ps, with its pressure corrected to DFT's, to 45% of their starting temperature, and then to 300 K in a few ps. VASP, in r²SCAN+rVV10 without spin, then relaxed each glass's atoms and volume at 0 K. Springs kept the hot anions from pairing. So fast a quench leaves more disorder than a real glass has, and the composition may really crystallise or unmix.", "cell": "Number 4 of 6. One cell's values scatter about the glass's.", "atoms_in_the_cell": {"B": 7, "N": 49, "O": 9, "Si": 36}, "structure": {"method": "A learned potential's quench, last relaxed in r²SCAN+rVV10 by our DFT code.", "cubic_cell_side_angstrom": 10.258, "positions_angstrom": {"B": [[2.55, 5.06, 3.14], [7.29, 3.71, 7.65], [2.42, 8.83, 8.51], [8.46, 2.46, 3.03], [6.29, 9.14, 4.19], [9.21, 3.55, 0.96], [9.38, 6.98, 2.16]], "N": [[8.77, 2.65, 4.44], [1.66, 9.21, 7.31], [0.09, 2.58, 0.98], [0.26, 9.88, 1.24], [7.12, 4.4, 6.4], [3.75, 4.52, 3.69], [9.57, 0.37, 8.86], [2.83, 9.81, 2.24], [6.68, 9.12, 7.95], [1.46, 4.76, 9.8], [4.09, 8.53, 6.21], [6.1, 3.01, 3.92], [7.61, 9.55, 0.47], [2.32, 9.77, 9.63], [9.34, 8.74, 6.77], [8.06, 2.58, 7.55], [5.01, 1.18, 5.99], [0.32, 2.88, 8.65], [8.29, 3.54, 2.06], [9.13, 8.08, 9.55], [0.87, 1.41, 3.49], [7.33, 1.94, 10.04], [6.63, 9.5, 5.52], [0.26, 6.35, 5.87], [2.76, 1.99, 0.19], [2.33, 7.49, 0.82], [10.22, 6.49, 1.15], [7.95, 5.25, 4.05], [5.45, 10.09, 3.49], [1.5, 5.58, 3.95], [1.06, 3.46, 5.81], [5.11, 3.23, 1.11], [7.79, 7.04, 6.08], [6.74, 7.89, 3.58], [9.02, 4.52, 10.21], [3.79, 1.82, 3.1], [5.98, 5.43, 2.22], [4.99, 8.05, 1.31], [7.07, 6.8, 9.61], [9.53, 7.44, 3.53], [5.04, 0.55, 0.89], [9.51, 5.97, 8.31], [3.3, 7.7, 8.65], [2.7, 1.92, 7.69], [6.56, 4.29, 8.86], [0.24, 1.16, 6.37], [8.01, 6.64, 1.67], [5.38, 6.37, 7.53], [2.95, 5.8, 6.25]], "O": [[8.67, 1.21, 2.47], [4.38, 0.07, 8.22], [4.9, 2.41, 8.7], [1.71, 8.28, 4.63], [4.54, 5.88, 10.03], [4.38, 3.66, 6.3], [5.41, 5.88, 5.05], [2.43, 5.01, 1.79], [2.69, 0.28, 5.0]], "Si": [[7.4, 8.43, 9.35], [5.18, 1.47, 4.24], [4.31, 2.28, 7.12], [0.71, 7.04, 4.36], [0.09, 2.15, 4.95], [0.08, 10.0, 7.35], [8.79, 1.91, 8.83], [1.52, 5.97, 0.82], [3.18, 0.9, 9.04], [8.03, 6.95, 4.3], [3.85, 7.34, 0.04], [6.28, 7.13, 2.08], [10.19, 4.61, 8.97], [5.97, 3.05, 9.81], [4.04, 1.94, 1.35], [8.8, 6.38, 10.11], [3.87, 7.07, 7.14], [7.65, 5.07, 2.39], [6.44, 5.93, 6.31], [5.14, 4.04, 2.71], [2.53, 9.11, 5.78], [1.86, 9.2, 0.95], [2.47, 0.76, 3.48], [7.64, 8.77, 6.59], [10.25, 1.16, 2.02], [9.35, 9.57, 10.24], [1.44, 5.14, 5.64], [1.17, 2.39, 7.17], [1.4, 3.03, 10.17], [5.28, 9.82, 6.8], [6.68, 0.63, 0.52], [5.86, 5.81, 9.05], [9.47, 6.99, 6.98], [7.5, 3.77, 4.86], [4.12, 4.92, 5.32], [4.58, 9.58, 2.07]]}}, "density": {"method": "The volume that VASP's r²SCAN+rVV10 gave after the learned potential's quench.", "known_error": "It was 4% from the measured density (root mean square) in 45 oxide glasses and dense films.", "g_per_cm3": 2.95}, "thermal_conductivity": {"method": "Calculated by the harmonic theory of Allen and Feldman, in r²SCAN+rVV10 without spin, by our plane-wave PAW DFT code. That relaxed the cell's atoms again at its volume, to 0.003 eV/Å, and found its force constants by perturbation theory, at 500 eV and Γ. They were interpolated to 4×4×4 wavevectors, with the long-ranged forces of the Born charges. A mode's diffusivity sums its couplings to the others by the heat flux, and we gave that sum's delta function a Gaussian's standard deviation of 1.9 meV, which is four spacings of the lower half of the modes. The modes have Bose–Einstein statistics, and the structure is frozen at every temperature. Anharmonicity, the long free paths of sound waves, any electrons' heat and a film's interfaces are left out.", "known_error": "It usually reads low, and it failed its check on films. For about 55 bulk oxide glasses at room temperature, it gave a median 0.8 of the measured value, and 0.65 to 1.1 for eight in ten. About a quarter of those were measured as diffusivities, which we multiplied by our own heat capacities. For 19 oxide and nitride films the median was 0.8 too, but that range was 0.5 to 1.6, and it predicted the changes between one laboratory's films no better than assuming none. In–Zn and In–Ga–Zn oxides read 0.45 to 0.75, and no oxide of Hf or Zr could be checked. Other temperatures are nearly unchecked, and the cold values can be much lower still, as Si₃N₄'s was at 100 K.", "cautions": ["Some of these results are doubtful; see the notes after them."], "at_300_k_w_per_m_k": 1.39, "along_x_y_and_z_at_300_k_w_per_m_k": [1.38, 1.4, 1.39], "by_temperature_w_per_m_k": {"100 K": 0.492, "150 K": 0.807, "200 K": 1.06, "250 K": 1.25, "300 K": 1.39, "400 K": 1.58, "500 K": 1.7, "600 K": 1.77}, "notes_on_the_results": {"cautions": ["In this cell, halving or doubling the Gaussian changes the value at 100 K by 18%."]}}, "dielectric_response": {"method": "Perturbation theory in r²SCAN+rVV10 by our DFT code, on a shifted 2×2×2 mesh, with the ions' part from the harmonic modes at Γ. One soft mode can dominate that part in a cell.", "known_error": "These weren't themselves checked against measurements. In 356 oxide cells both constants were a median 2% above those of a method in VASP, whose static constant erred by about 25% against measured oxides. That one was 1.6 to 1.8 times too high for five of nine films with much La or Zr, and only 0.4 to 0.6 of the four highest measured constants, those of Nb₂O₅, SrTa₂O₆, LaLuO₃ and a bismuth borate.", "electronic_dielectric_constant": 3.96, "static_dielectric_constant": 8.14, "mean_born_charges_e": {"B": 2.09, "N": -2.38, "O": -2.03, "Si": 3.34}}, "run_times": ["r²SCAN+rVV10 relaxation, perturbation theory with a field and Allen–Feldman sums in our DFT code (101 atoms): 334 s on 16 vCPUs (AMD EPYC)."]}